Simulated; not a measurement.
{"formula": "Ru2Rh3", "space_group": "C2/m", "property": "Bader charges", "method": {"name": "r²SCAN, with Bader's analysis of the density", "program": "our DFT code", "known_error": "In our tests on over 100 crystals, our DFT code's and VASP's mean charges of an element differed by 0.01 e in the median, and by about 0.3 e at most, in perchlorates, where our DFT code's match a calculation with all the electrons."}, "notes": ["A Bader charge is not an oxidation state: in a salt it's usually smaller, and in an alloy it also counts how the atoms share the space.", "Our own script averages the atoms' charges, and gives any maximum of the density on a bond between two like atoms of a non-metal or metalloid to those atoms.", "Electrons between the atoms, as in an electride, count as an atom's unless the density has a maximum there."], "values": {"mean_charges_e": {"Ru": 0.16, "Rh": -0.11}, "mean_basin_volumes_Å3": {"Ru": 13.5, "Rh": 13.7}}, "structure": {"cell": {"a": 8.474, "b": 3.788, "c": 5.986, "beta": 134.83}, "sites": [["Ru", "4i", 0.1976, 0, 0.5939], ["Rh", "2a", 0, 0, 0], ["Rh", "4i", 0.4047, 0, 0.203]], "relaxed_in": "r²SCAN", "starting_structure": "a calculated one from the Alexandria database"}, "ground_state": {"method": "r²SCAN", "program": "our DFT code", "energy_above_hull_meV_per_atom": 44, "magnetic_order": "none"}, "notes_on_the_results": {"notes": ["The remaining notes are on the crystal's structure and ground state.", "Another structure of this formula, one from our own calculations in space group P-3m1, lies 38 meV per atom below the crystal."]}, "run_times": {"this_property": ["Our DFT code, r²SCAN single point with Bader charges (5 atoms, 1,296 k-points): 21 s on 4 vCPUs (AMD EPYC)."]}}